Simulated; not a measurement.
{"formula": "La8Ag2In", "space_group": "C2/m", "property": "orbital make-up of the electronic states", "method": {"name": "r²SCAN, with Löwdin's projections of the states", "program": "our DFT code", "known_error": "In our tests on 61 crystals, our DFT code and VASP agreed within 0.05 eV on a centre and 1 point on a share nine times in ten, but another choice of orbitals often changes a share by 10 to 60% of itself, and typically moves a centre by 0.1 eV, or by 0.3 for an early metal's d and 0.7 for a metal's p."}, "notes": ["Our DFT code projects the states on free atoms' orbitals, made orthogonal by Löwdin's method, and our own script averages over energy, so counts and shares are approximate.", "A shell's centre is the mean energy of the middle 80% of its filled states, over all its element's atoms, and its marks are the means around their 10% and 90% points. Its count includes its share of the bonds, so a formally empty shell has one too.", "Energies are from the Fermi level, and states are counted down to −12 eV, or −17 for La 5d, In 5s and In 5p. A shell may have gaps between its marks, so its centre is a mean and needn't be a level. Weight in a distant band can pull a mark far out, and the centre too.", "Densities of states are of both spins, and are converged to about 5%, except beside narrow peaks and in dips. Those at the Fermi level are averaged over about 0.1 eV, so beside a steep edge they take in its tail.", "The rest of the states lies in shells that aren't named, such as most elements' outer s, or in no orbital, as between the atoms. Most metals' empty p shells aren't projected on, so their neighbours' counts and shares take in part of that weight.", "The d shell of La is wide enough to take in part of the neighbours' states, so its weight in the filled states and at the Fermi level can be too high.", "The f shell of La is empty in the free atom, so its count is mixed in from other states, and its weight in the filled states and at the Fermi level depends much on the projection.", "These states are calculated without spin–orbit coupling, which would split In 5p."], "values": {"filled_shells": {"La 5d": {"electrons_per_atom": 2.3, "centre_eV": -1.05, "lower_mark_eV": -3.3, "upper_mark_eV": -0.2}, "La 4f": {"electrons_per_atom": 0.1, "centre_eV": -0.75, "lower_mark_eV": -3.2, "upper_mark_eV": -0.1}, "Ag 4d": {"electrons_per_atom": 9.7, "centre_eV": -4.99, "lower_mark_eV": -5.1, "upper_mark_eV": -4.8}, "In 5s": {"electrons_per_atom": 1.2, "centre_eV": -5.29, "lower_mark_eV": -5.5, "upper_mark_eV": -4.0}, "In 5p": {"electrons_per_atom": 2.2, "centre_eV": -1.28, "lower_mark_eV": -2.1, "upper_mark_eV": -0.3}}, "states_at_the_fermi_level_per_eV_per_atom": 1.1, "mean_states_per_eV_per_atom_in_ranges_from_the_fermi_level": {"−1.5 to 0 eV": 1.12, "−0.3 to 0 eV": 1.07, "0 to 0.3 eV": 1.03, "0 to 1.5 eV": 1.5}, "shares_at_the_fermi_level_percent": {"La 5d": 74, "La 4f": 8, "In 5p": 4, "Ag 4d": 1, "the rest": 12}, "states_at_the_fermi_level_per_eV_per_atom_of_its_element": {"La 5d": 1.11, "La 4f": 0.12, "Ag 4d": 0.077, "In 5s": 0.05, "In 5p": 0.52}}, "structure": {"cell": {"a": 17.12, "b": 5.469, "c": 8.852, "beta": 119.67}, "sites": [["La", "4i", 0.0972, 0, 0.4516], ["La", "4i", 0.1855, 0, 0.9698], ["La", "4i", 0.3552, 0, 0.7912], ["La", "4i", 0.4292, 0, 0.2746], ["Ag", "4i", 0.278, 0, 0.3848], ["In", "2a", 0, 0, 0]], "relaxed_in": "r²SCAN", "starting_structure": "a calculated one from the Alexandria database"}, "ground_state": {"method": "r²SCAN", "program": "our DFT code", "energy_above_hull_meV_per_atom": 33, "magnetic_order": "none"}, "notes_on_the_results": {"notes": ["Within 1.5 eV of the Fermi level the density of states, per eV and atom and averaged over about 0.1 eV, is highest (2.64) at the upper end of that range. Within 1.5 eV of the Fermi level it is lowest (0.71) at the lower end of that range."]}, "run_times": {"this_property": ["Our DFT code, r²SCAN single point with density of states (11 atoms, 245 k-points, 1,521-point k-mesh for the density of states): 2.2 min on 16 vCPUs (AMD EPYC)."]}}